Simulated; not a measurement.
{"formula": "La6CO5", "space_group": "C2/m", "property": "electric field gradients and quadrupole couplings", "method": {"name": "r²SCAN", "program": "dft", "known_error": "In our tests on 74 crystals, 83 quadrupole couplings of various elements lay typically 10% from the measured ones, and within 25% four times in five, though small ones can be far off."}, "notes": ["The gradients are for atoms at rest. Vzz is the tensor's principal value of largest size. A coupling is the size of eQVzz/h, for the isotope's tabulated quadrupole moment Q (Stone, IAEA, INDC(NDS)-0833, 2021). A site's number counts its element's sites in the structure's order."], "caution": "Some of these results are doubtful; see the notes after them.", "structure": {"cell": {"a": 6.379, "b": 11.062, "c": 6.393, "beta": 109.57}, "sites": [["La", "4i", 0.2504, 0, 0.7514], ["La", "8j", 0.2491, 0.166, 0.2498], ["C", "2a", 0, 0, 0], ["O", "2d", 0, 0.5, 0.5], ["O", "4g", 0, 0.3323, 0], ["O", "4h", 0, 0.159, 0.5]], "relaxed_in": "r²SCAN", "starting_structure": "a guess, made by putting other elements into another crystal's structure, and relaxing or resizing it with learned potentials"}, "values": {"sites": {"La1": {"Vzz_1e21_V_per_m2": -8.76, "asymmetry": 0.2, "Vzz_axis": "along its bonds to C and O", "isotope": "139La", "quadrupole_coupling_size_MHz": 43.6, "highest_NQR_line_MHz": 9.31}, "La2": {"Vzz_1e21_V_per_m2": -7.93, "asymmetry": 0.2, "Vzz_axis": "along its bonds to C and O", "isotope": "139La", "quadrupole_coupling_size_MHz": 39.5, "highest_NQR_line_MHz": 8.43}, "C": {"Vzz_1e21_V_per_m2": -0.13, "asymmetry": 0.17}, "O1": {"Vzz_1e21_V_per_m2": 0.36, "asymmetry": 0.6, "isotope": "17O", "quadrupole_coupling_size_MHz": 0.221, "highest_NQR_line_MHz": 0.062}, "O2": {"Vzz_1e21_V_per_m2": 0.3, "asymmetry": 0.54, "isotope": "17O", "quadrupole_coupling_size_MHz": 0.187, "highest_NQR_line_MHz": 0.053}, "O3": {"Vzz_1e21_V_per_m2": 0.26, "asymmetry": 0.41, "isotope": "17O", "quadrupole_coupling_size_MHz": 0.163, "highest_NQR_line_MHz": 0.047}}}, "ground_state": {"method": "r²SCAN", "program": "dft", "energy_above_hull_meV_per_atom": 0, "magnetic_order": "none"}, "notes_on_the_results": {"notes": ["At C, O1, O2 and O3, a coarser mesh of k-points may change the gradient by up to a quarter, or by 0.04 × 10²¹ V/m² where it is small."]}, "run_times": {"this_property": ["r²SCAN single point with electric field gradients, 2 runs (12 atoms): 13 s (8×8×8 k-mesh) and 20 s (10×10×10 k-mesh) on 16 vCPUs (AMD EPYC)."]}}